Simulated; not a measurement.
{"formula": "LaPt2In", "space_group": "P6_3/mmc", "property": "plasma frequency and Fermi velocity", "method": {"name": "r²SCAN", "program": "The DFT code and BoltzTraP2 26.3.1", "known_error": "In our tests on 28 metals, its plasma frequencies missed the measured ones by 13% in the median and were mostly too high, most of all in the magnets Fe and FeSn, at 1.7 and 2.6 times the measured."}, "notes": ["BoltzTraP2 interpolated the bands from 640 irreducible k-points. The sums over the Fermi surface are at 300 K, without spin–orbit coupling. The plasma frequency is Drude's, unscreened. All electrons are taken to have one mean free path λ, which isn't calculated. Correlations that make electrons heavier are left out."], "caution": "The crystal's structure or ground state is in some doubt; see the notes after the results.", "structure": {"cell": {"a": 4.629, "c": 9.502}, "sites": [["La", "2c", "1/3", "2/3", 0.25], ["Pt", "4f", "1/3", "2/3", 0.5803], ["In", "2a", 0, 0, 0]], "relaxed_in": "r²SCAN", "starting_structure": "a calculated one from the Alexandria database"}, "values": {"plasma_frequency_eV": 4.67, "rms_fermi_velocity_1e5_m_per_s": 6.21, "resistivity_times_mean_free_path_1e-16_ohm_m2": 15.4, "lowest_plasma_frequency_eV": 3.93, "highest_plasma_frequency_eV": 5.0, "resistivity_times_mean_free_path_along_best_axis_1e-16_ohm_m2": 13.7, "resistivity_times_mean_free_path_along_worst_axis_1e-16_ohm_m2": 20.3}, "ground_state": {"method": "r²SCAN", "program": "dft", "energy_above_hull_meV_per_atom": 5, "magnetic_order": "none"}, "notes_on_the_results": {"notes": ["The plasma frequency is 5.00 eV in the ab plane and 3.93 along c, with a root mean square of 4.67. On their own k-mesh, these sums have 0.48 states per eV and atom at the Fermi level.", "The resistivity times λ is 13.7 × 10⁻¹⁶ Ω m² in the ab plane and 20.3 along c, with a harmonic mean of 15.4.", "The remaining notes are on the crystal's structure and ground state.", "Another structure of this formula, one built by analogy with a form of LiLaPt₂, in space group Pnma, lies 5 meV per atom below the crystal."]}, "run_times": {"this_property": ["r²SCAN single point with band energies, 2 runs (8 atoms, 324 k-points): 15 s (bands at 42 k-points) and 22 s (bands at 96 k-points) on 4 vCPUs (AMD EPYC).", "r²SCAN single point with band energies, 5 runs (8 atoms, 324 k-points): from 12 s (bands at 264 k-points) to 21 s (bands at 640 k-points) on 16 vCPUs (AMD EPYC), summing to 76 s.", "BoltzTraP2, band interpolation and Boltzmann transport, 4 runs (8 atoms, 5 bands): from 8 s (42 irreducible k-points) to 15 s (640 irreducible k-points) on 4 vCPUs (AMD EPYC), summing to 41 s.", "Together these used 25 vCPU-minutes."]}}